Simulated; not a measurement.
{"formula": "Sm2PdGa12", "space_group": "P4/nbm", "property": "orbital make-up of the electronic states", "method": {"name": "r²SCAN, with Löwdin's projections of the states", "program": "our DFT code", "known_error": "In our tests on 61 crystals, our DFT code and VASP agreed within 0.05 eV on a centre and 1 point on a share nine times in ten, but another choice of orbitals often changes a share by 10 to 60% of itself, and typically moves a centre by 0.1 eV, or by 0.3 for an early metal's d and 0.7 for a metal's p."}, "notes": ["Our DFT code projects the states on free atoms' orbitals, made orthogonal by Löwdin's method, and our own script averages over energy, so counts and shares are approximate.", "A shell's centre is the mean energy of the middle 80% of its filled states, over all its element's atoms, and its marks are the means around their 10% and 90% points. Its count includes its share of the bonds, so a formally empty shell has one too.", "Energies are from the Fermi level, and states are counted down to −12 eV, or −17 for Sm 5d, Ga 4s and Ga 4p. A shell may have gaps between its marks, so its centre is a mean and needn't be a level. Weight in a distant band can pull a mark far out, and the centre too.", "Densities of states are of both spins, and are converged to about 5%, except beside narrow peaks and in dips. Those at the Fermi level are averaged over about 0.1 eV, so beside a steep edge they take in its tail.", "The rest of the states lies in shells that aren't named, such as most elements' outer s, or in no orbital, as between the atoms. Most metals' empty p shells aren't projected on, so their neighbours' counts and shares take in part of that weight.", "The d shell of Sm is wide enough to take in part of the neighbours' states, so its weight in the filled states and at the Fermi level can be too high.", "The remaining notes are on the crystal's structure and ground state.", "Sm is calculated as trivalent, with its 4f electrons held in the core, so their moment and levels are left out. Its PAW file is pslibrary's, regenerated with an added f projector that was set by agreement with VASP."], "structure": {"origin_choice": 2, "cell": {"a": 6.064, "c": 15.315}, "sites": [["Sm", "4h", 0.75, 0.25, 0.2459], ["Pd", "2c", 0.75, 0.25, 0], ["Ga", "4g", 0.25, 0.25, 0.1871], ["Ga", "4g", 0.25, 0.25, 0.3455], ["Ga", "8m", 0.0003, 0.9997, 0.0894], ["Ga", "8m", 0.0807, 0.9193, 0.5696]], "relaxed_in": "r²SCAN", "starting_structure": "a calculated one from the Materials Project"}, "values": {"filled_shells": {"Sm 5d": {"electrons_per_atom": 2.2, "centre_eV": -2.73, "lower_mark_eV": -7.4, "upper_mark_eV": -0.6}, "Pd 4d": {"electrons_per_atom": 9.2, "centre_eV": -4.37, "lower_mark_eV": -6.1, "upper_mark_eV": -2.7}, "Ga 4s": {"electrons_per_atom": 1.0, "centre_eV": -6.73, "lower_mark_eV": -10.2, "upper_mark_eV": -2.3}, "Ga 4p": {"electrons_per_atom": 2.1, "centre_eV": -3.8, "lower_mark_eV": -8.7, "upper_mark_eV": -0.9}}, "states_at_the_fermi_level_per_eV_per_atom": 0.23, "mean_states_per_eV_per_atom_in_ranges_from_the_fermi_level": {"−1.5 to 0 eV": 0.33, "−0.3 to 0 eV": 0.22, "0 to 0.3 eV": 0.2, "0 to 1.5 eV": 0.33}, "shares_at_the_fermi_level_percent": {"Ga 4p": 54, "Sm 5d": 21, "Ga 4s": 19, "Pd 4d": 3, "the rest": 4}, "states_at_the_fermi_level_per_eV_per_atom_of_its_element": {"Sm 5d": 0.36, "Pd 4d": 0.11, "Ga 4s": 0.055, "Ga 4p": 0.16}}, "ground_state": {"method": "r²SCAN", "program": "our DFT code", "energy_above_hull_meV_per_atom": 0, "magnetic_order_without_4f_moments": "none"}, "notes_on_the_results": {"notes": ["Within 1.5 eV of the Fermi level the density of states, per eV and atom and averaged over about 0.1 eV, is highest (0.54) at +1.35 eV. Within 1.5 eV of the Fermi level it is lowest (0.17) at −0.25 eV."]}, "run_times": {"this_property": ["Our DFT code, r²SCAN single point with density of states (30 atoms, 108 k-points, 605-point k-mesh for the density of states): 80 s on 16 vCPUs (AMD EPYC)."]}}